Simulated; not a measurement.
{"formula": "K3Sr2OsO6", "space_group": "C2/m", "property": "orbital make-up of the electronic states", "method": {"name": "r²SCAN, with Löwdin's projections of the states", "program": "our DFT code", "known_error": "In our tests on 61 crystals, our DFT code and VASP agreed within 0.05 eV on a centre and 1 point on a share nine times in ten, but another choice of orbitals often changes a share by 10 to 60% of itself, and typically moves a centre by 0.1 eV, or by 0.3 for an early metal's d and 0.7 for a metal's p."}, "notes": ["Our DFT code projects the states on free atoms' orbitals, made orthogonal by Löwdin's method, and our own script averages over energy, so counts and shares are approximate.", "A shell's centre is the mean energy of the middle 80% of its filled states, over all its element's atoms, and its marks are the means around their 10% and 90% points. Its count includes its share of the bonds, so a formally empty shell has one too.", "What a shell has below the lowest energy that is counted, as in the 2s bands of N, O and F, is left out, so its count can be short.", "Energies are from the valence-band top, and states are counted down to −12 eV, or −17 for K 3p. A shell may have gaps between its marks, so its centre is a mean and needn't be a level. Weight in a distant band can pull a mark far out, and the centre too.", "The shares of the highest filled and the lowest empty state are means over any states that are degenerate with them. Those within 0.3 eV can differ, since a flatter band nearby can outweigh that state.", "The rest of the states lies in shells that aren't named, such as most elements' outer s, or in no orbital, as between the atoms. Most metals' empty p shells aren't projected on, so their neighbours' counts and shares take in part of that weight.", "The empty d shell of Sr is projected on for the shares, and not for the counts.", "The d shell of Sr is wide enough to take in part of the neighbours' states, so its weight in the filled states can be too high.", "These states are calculated without spin–orbit coupling, which would split Os 5d.", "The remaining notes are on the crystal's structure and ground state.", "With spin–orbit coupling a gap in r²SCAN is usually too narrow, so it needn't be nearer the real one than the gap without.", "The magnetic orders were compared without spin–orbit coupling, which is strong on Os, and can change which is lowest.", "r²SCAN can choose the wrong magnetic order, or give one to a crystal that really has none."], "caution": "The crystal's structure or ground state is in some doubt; see the notes after the results.", "structure": {"cell": {"a": 6.058, "b": 10.489, "c": 6.421, "beta": 108.48}, "sites": [["K", "2a", 0, 0, 0], ["K", "4g", 0, 0.337, 0], ["Sr", "4h", 0, 0.1669, 0.5], ["Os", "2d", 0, 0.5, 0.5], ["O", "4i", 0.2878, 0, 0.687], ["O", "8j", 0.2004, 0.3626, 0.6888]], "relaxed_in": "r²SCAN", "starting_structure": "a calculated one from the Alexandria database"}, "values": {"filled_shells": {"K 3p": {"electrons_per_atom": 5.9, "centre_eV": -13.99, "lower_mark_eV": -14.4, "upper_mark_eV": -13.8}, "Os 5d": {"electrons_per_atom": 5.3, "centre_eV": -3.99, "lower_mark_eV": -5.5, "upper_mark_eV": -0.1}, "O 2p": {"electrons_per_atom": 5.2, "centre_eV": -2.89, "lower_mark_eV": -5.2, "upper_mark_eV": -1.5}}, "shares_within_0.3_eV_of_the_valence_band_top_percent": {"O 2p": 47, "Os 5d": 46, "Sr 4d": 2, "the rest": 5}, "shares_within_0.3_eV_of_the_conduction_band_bottom_percent": {"Os 5d": 64, "O 2p": 28, "Sr 4d": 3, "the rest": 5}, "shares_of_the_highest_filled_state_percent": {"O 2p": 51, "Os 5d": 45, "Sr 4d": 1, "the rest": 4}, "shares_of_the_lowest_empty_state_percent": {"Os 5d": 63, "O 2p": 24, "Sr 4d": 5, "the rest": 9}}, "ground_state": {"method": "r²SCAN", "program": "our DFT code", "energy_above_hull_meV_per_atom": 11, "magnetic_order": "antiferromagnetic"}, "notes_on_the_results": {"notes": ["The highest energy at which K 3p holds most of the states is −13.68 eV, and the next band begins 8.10 eV above that.", "The remaining notes are on the crystal's structure and ground state.", "Without a U, the gap in r²SCAN of a compound with moments on an open d shell can be several times too narrow."]}, "run_times": {"this_property": ["Our DFT code, r²SCAN single point with density of states, 2 runs (24 atoms, 80 k-points, 490-point k-mesh for the density of states, spin-polarised): 65 s to 3.4 min each on 16 vCPUs.", "Of these, the runs added for the analysis of the shells (methods run: r²SCAN) used 55 vCPU-minutes.", "Of these, the runs added for the analysis of the band edges (methods run: r²SCAN) used 17 vCPU-minutes.", "A calculation may also rest on runs that weren't added for it."]}}